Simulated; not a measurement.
{"formula": "Ca3PI3", "space_group": "I4_132", "property": "electric field gradients and quadrupole couplings", "method": {"name": "r²SCAN+rVV10", "program": "dft", "known_error": "In our tests on 74 crystals, 83 quadrupole couplings of various elements lay typically 10% from the measured ones, and within 25% four times in five, though small ones can be far off."}, "notes": ["The gradients are for atoms at rest. Vzz is the tensor's principal value of largest size. A coupling is the size of eQVzz/h, for the isotope's tabulated quadrupole moment Q (Stone, IAEA, INDC(NDS)-0833, 2021).", "Spin–orbit coupling is left out, which can move the gradients at and beside I. In our tests it moved some heavy elements' by next to nothing, and Bi's in Bi₂Se₃ by over half.", "The remaining notes are on the crystal's structure and ground state.", "The gap in r²SCAN+rVV10 is typically 20 to 30% too narrow, by our tests."], "caution": "Some of these results are doubtful; see the notes after them.", "structure": {"cell": {"a": 12.262}, "sites": [["Ca", "24g", 0.125, 0.1083, 0.3583], ["P", "8a", 0.125, 0.125, 0.125], ["I", "24h", 0.125, 0.3803, 0.8697]], "relaxed_in": "r²SCAN+rVV10", "starting_structure": "a measured one from the Crystallography Open Database"}, "values": {"sites": {"Ca": {"Vzz_1e21_V_per_m2": -1.25, "asymmetry": 0.9, "isotope": "43Ca", "quadrupole_coupling_size_MHz": 1.23, "highest_NQR_line_MHz": 0.241}, "P": {"Vzz_1e21_V_per_m2": -0.056, "asymmetry": 0.0}, "I": {"Vzz_1e21_V_per_m2": 8.95, "asymmetry": 0.47, "Vzz_axis": "along ⟨100⟩ (towards a neighbouring Ca)", "isotope": "127I", "quadrupole_coupling_size_MHz": 149, "highest_NQR_line_MHz": 43.0}}}, "ground_state": {"method": "r²SCAN+rVV10", "program": "dft", "energy_above_hull_meV_per_atom": 0, "magnetic_order": "none"}, "notes_on_the_results": {"notes": ["By Löwdin's projections, I's p orbital along the axis of Vzz holds 1.78 electrons, and the two across it 1.82 each on average. These counts move charge from anions to cations, so they compare only between sites with like neighbours, and to about 0.03 electron. In our tests an imbalance of under 0.2 electron followed the gradient poorly.", "Where the asymmetry is near 1, Vzz's sign and axis say little."]}, "run_times": {"this_property": ["r²SCAN+rVV10 single point with electric field gradients (28 atoms, 4×4×4 k-mesh): 19 s on 16 vCPUs (AMD EPYC).", "r²SCAN+rVV10 single point (28 atoms, 4×4×4 k-mesh): 27 s on 16 vCPUs (AMD EPYC).", "Together these used 12 vCPU-minutes."]}}